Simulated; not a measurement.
{"material": "amorphous Si₆₉B₃₁ oxynitride with 34% N", "nominal_atomic_percent": {"B": 12.03, "N": 20.81, "O": 40.39, "Si": 26.78}, "how_its_cells_were_made": "The learned potential PET-MAD-S 1.6 cooled 6 melts of about 100 atoms (starting temperature 4200 to 4500 K) at 110 to 120 K/ps, with its pressure corrected to DFT's, to 45% of their starting temperature, and then to 300 K in a few ps. VASP, in r²SCAN+rVV10 without spin, then relaxed each glass's atoms and volume at 0 K. Springs kept the hot anions from pairing. So fast a quench leaves more disorder than a real glass has, and the composition may really crystallise or unmix.", "caution": "Some of these results are doubtful; see the notes after them.", "cell": "Number 5 of 6. One cell's values scatter about the glass's.", "atoms_in_the_cell": {"B": 12, "N": 22, "O": 41, "Si": 28}, "structure": {"method": "A learned potential's quench, last relaxed in r²SCAN+rVV10 by our DFT code.", "cubic_cell_side_angstrom": 11.124, "positions_angstrom": {"B": [[8.45, 6.89, 7.31], [6.04, 2.88, 8.53], [5.86, 4.69, 1.36], [6.28, 7.12, 8.57], [3.66, 5.59, 3.87], [9.34, 4.67, 6.67], [9.09, 6.68, 1.7], [4.81, 4.89, 8.86], [4.17, 9.52, 6.06], [7.68, 6.0, 11.01], [7.46, 4.93, 8.66], [5.92, 6.61, 4.2]], "N": [[0.46, 4.32, 3.57], [9.44, 9.95, 7.88], [7.16, 10.45, 7.16], [9.88, 5.21, 5.44], [5.9, 1.71, 7.55], [8.18, 5.42, 7.23], [4.94, 3.55, 9.0], [7.68, 9.36, 10.01], [2.84, 8.39, 9.28], [9.58, 6.19, 2.78], [9.72, 7.39, 6.94], [0.79, 7.1, 4.89], [5.5, 7.79, 9.59], [6.0, 5.68, 8.16], [7.41, 3.45, 8.6], [8.53, 7.07, 0.49], [7.45, 7.71, 7.93], [2.74, 6.02, 2.81], [10.02, 3.79, 7.57], [2.85, 5.14, 5.0], [2.9, 8.83, 6.2], [0.75, 8.71, 7.27]], "O": [[5.34, 0.79, 2.21], [8.86, 1.48, 7.2], [8.43, 3.22, 0.82], [10.11, 8.12, 9.55], [8.9, 3.68, 3.44], [9.74, 9.43, 0.69], [5.01, 5.68, 3.81], [5.38, 9.78, 0.5], [0.74, 10.03, 4.84], [1.07, 3.97, 9.24], [5.88, 1.47, 4.79], [9.39, 10.92, 5.29], [6.44, 3.84, 5.87], [6.51, 6.46, 5.42], [4.09, 2.97, 6.14], [10.36, 10.6, 2.85], [2.02, 4.73, 0.48], [3.19, 0.12, 1.05], [4.51, 4.69, 1.27], [4.41, 10.61, 6.84], [6.45, 3.87, 2.28], [10.95, 3.33, 0.33], [11.09, 1.55, 4.31], [1.56, 3.37, 6.72], [5.47, 10.59, 9.19], [2.37, 2.57, 4.37], [8.02, 5.62, 9.76], [9.6, 0.99, 0.87], [4.4, 9.58, 2.84], [6.61, 5.52, 0.57], [6.78, 10.34, 3.68], [0.75, 10.98, 0.63], [5.12, 9.0, 5.26], [1.37, 1.89, 2.17], [7.69, 1.59, 2.87], [9.5, 2.08, 9.67], [0.69, 5.74, 7.28], [6.25, 7.68, 3.41], [2.04, 2.1, 10.84], [3.77, 5.74, 9.21], [3.52, 6.98, 0.35]], "Si": [[2.72, 3.55, 5.61], [3.85, 7.22, 9.88], [5.96, 9.39, 10.18], [1.86, 1.01, 0.9], [10.4, 10.78, 1.26], [1.52, 5.69, 3.99], [7.86, 9.37, 8.28], [9.02, 8.5, 10.72], [8.74, 11.07, 6.77], [3.18, 5.63, 1.18], [1.28, 8.69, 5.56], [4.55, 10.64, 1.6], [10.69, 11.09, 4.34], [6.42, 0.79, 3.42], [10.88, 6.43, 6.11], [5.67, 9.16, 3.77], [9.64, 2.41, 0.11], [1.29, 3.55, 10.77], [0.98, 2.61, 3.57], [7.87, 3.1, 2.34], [0.59, 4.17, 7.73], [8.91, 2.67, 8.29], [2.33, 8.64, 7.81], [5.71, 0.06, 7.68], [5.59, 2.44, 6.06], [10.37, 8.58, 7.99], [6.59, 5.29, 6.52], [9.93, 4.87, 3.75]]}}, "density": {"method": "The volume that VASP's r²SCAN+rVV10 gave after the learned potential's quench.", "known_error": "It was 4% from the measured density (root mean square) in 45 oxide glasses and dense films.", "g_per_cm3": 2.27}, "thermal_conductivity": {"method": "Calculated by the harmonic theory of Allen and Feldman, in r²SCAN+rVV10 without spin, by our plane-wave PAW DFT code. That relaxed the cell's atoms again at its volume, to 0.003 eV/Å, and found its force constants by perturbation theory, at 500 eV and Γ. They were interpolated to 4×4×4 wavevectors, with the long-ranged forces of the Born charges. A mode's diffusivity sums its couplings to the others by the heat flux, and we gave that sum's delta function a Gaussian's standard deviation of 1.7 meV, which is four spacings of the lower half of the modes. The modes have Bose–Einstein statistics, and the structure is frozen at every temperature. Anharmonicity, the long free paths of sound waves, any electrons' heat and a film's interfaces are left out.", "known_error": "It usually reads low, and it failed its check on films. For about 55 bulk oxide glasses at room temperature, it gave a median 0.8 of the measured value, and 0.65 to 1.1 for eight in ten. About a quarter of those were measured as diffusivities, which we multiplied by our own heat capacities. For 19 oxide and nitride films the median was 0.8 too, but that range was 0.5 to 1.6, and it predicted the changes between one laboratory's films no better than assuming none. In–Zn and In–Ga–Zn oxides read 0.45 to 0.75, and no oxide of Hf or Zr could be checked. Other temperatures are nearly unchecked, and the cold values can be much lower still, as Si₃N₄'s was at 100 K.", "at_300_k_w_per_m_k": 0.969, "along_x_y_and_z_at_300_k_w_per_m_k": [0.93, 0.925, 1.05], "by_temperature_w_per_m_k": {"100 K": 0.426, "150 K": 0.622, "200 K": 0.77, "250 K": 0.883, "300 K": 0.969, "400 K": 1.09, "500 K": 1.17, "600 K": 1.22}}, "dielectric_response": {"method": "Perturbation theory in r²SCAN+rVV10 by our DFT code, on a shifted 2×2×2 mesh, with the ions' part from the harmonic modes at Γ. One soft mode can dominate that part in a cell.", "known_error": "These weren't themselves checked against measurements. In 356 oxide cells both constants were a median 2% above those of a method in VASP, whose static constant erred by about 25% against measured oxides. That one was 1.6 to 1.8 times too high for five of nine films with much La or Zr, and only 0.4 to 0.6 of the four highest measured constants, those of Nb₂O₅, SrTa₂O₆, LaLuO₃ and a bismuth borate.", "electronic_dielectric_constant": 2.59, "static_dielectric_constant": 4.55, "mean_born_charges_e": {"B": 2.02, "N": -2.0, "O": -1.73, "Si": 3.24}}, "notes_on_the_results": {"caution": ["In this cell, as last relaxed in r²SCAN+rVV10 by our DFT code, boron has only two neighbours within 2 Å at 1 of 12 sites. The learned potential's fast quench often leaves such atoms, which a real glass needn't have. In r²SCAN+rVV10, cells with them typically have a harmonic mode at 1,800 to 2,100 cm⁻¹, which cells without them lack."]}, "run_times": ["r²SCAN+rVV10 relaxation, perturbation theory with a field and Allen–Feldman sums in our DFT code (103 atoms): 405 s on 16 vCPUs (AMD EPYC)."]}